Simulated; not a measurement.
{"formula": "CsMgCo2Br8", "space_group": "P-1", "property": "Bader charges", "method": {"name": "r²SCAN+U+rVV10 (U = 2.3 eV on Co), with Bader's analysis of the density", "program": "our DFT code", "known_error": "In our tests on over 100 crystals, our DFT code's and VASP's mean charges of an element differed by 0.01 e in the median, and by about 0.3 e at most, in perchlorates, where our DFT code's match a calculation with all the electrons."}, "notes": ["Sites are numbered by element in the order of the structure's list, and are given only where an element's atoms differ by 0.05 e or more.", "A Bader charge is not an oxidation state: in a salt it's usually smaller, and in an alloy it also counts how the atoms share the space.", "Our own script averages the atoms' charges, and gives any maximum of the density on a bond between two like atoms of a non-metal or metalloid to those atoms.", "Electrons between the atoms, as in an electride, count as an atom's unless the density has a maximum there.", "The remaining notes are on the crystal's structure and ground state.", "r²SCAN+U+rVV10 can choose the wrong magnetic order, or give one to a crystal that really has none."], "caution": "The crystal's structure or ground state is in some doubt; see the notes after the results.", "values": {"mean_charges_e": {"Cs": 0.86, "Mg": 1.72, "Co": 1.11, "Br": -0.6}, "charges_of_unlike_sites_e": {"Br1": -0.63, "Br2": -0.64, "Br3": -0.49, "Br4": -0.64}, "mean_basin_volumes_Å3": {"Cs": 37.5, "Mg": 6.0, "Co": 13.6, "Br": 35.7}}, "structure": {"cell": {"a": 6.609, "b": 6.632, "c": 10.073, "alpha": 71.04, "beta": 71.58, "gamma": 60.2}, "sites": [["Cs", "1a", 0, 0, 0], ["Mg", "1h", 0.5, 0.5, 0.5], ["Co", "2i", 0.2408, 0.251, 0.2599], ["Br", "2i", 0.1262, 0.4295, 0.6616], ["Br", "2i", 0.2222, 0.8776, 0.333], ["Br", "2i", 0.3128, 0.3435, 0.0063], ["Br", "2i", 0.4316, 0.7782, 0.6668]], "relaxed_in": "r²SCAN+U+rVV10 (U = 2.3 eV on Co)", "starting_structure": "a calculated one from the Alexandria database"}, "ground_state": {"method": "r²SCAN+U+rVV10", "program": "our DFT code", "energy_above_hull_meV_per_atom": 97, "magnetic_order": "antiferromagnetic", "kind_of_order_is_decided_in_this_method": false}, "notes_on_the_results": {"notes": ["The remaining notes are on the crystal's structure and ground state.", "The crystal's relaxation began in space group R-3 with 12 atoms in the primitive cell, and didn't keep that symmetry.", "The magnetic order is undecided, since the lowest states are too close to rank with confidence.", "The ground state's Fermi level lies about 0.1 eV below a gap of about 2.7 eV, with 2 holes between them for every 24 atoms.", "The crystal comes out as a metal with its U, which suits insulators: a U favours moments, and an order of charges or orbitals that would open a gap can be missed."]}, "run_times": {"this_property": ["Our DFT code, r²SCAN+U+rVV10 single point with Bader charges (24 atoms, 128 k-points, spin-polarised): 3.3 min on 16 vCPUs (Intel Xeon)."]}}